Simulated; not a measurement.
{"formula": "La3CuAl", "space_group": "C2/m", "property": "plasma frequency and Fermi velocity", "method": {"name": "r²SCAN", "program": "The DFT code and BoltzTraP2 26.3.1", "known_error": "In our tests on 28 metals, its plasma frequencies missed the measured ones by 13% in the median and were mostly too high, most of all in the magnets Fe and FeSn, at 1.7 and 2.6 times the measured."}, "notes": ["BoltzTraP2 interpolated the bands from 4979 irreducible k-points. The sums over the Fermi surface are at 300 K, without spin–orbit coupling. The plasma frequency is Drude's, unscreened. All electrons are taken to have one mean free path λ, which isn't calculated. Correlations that make electrons heavier are left out."], "structure": {"cell": {"a": 11.842, "b": 5.013, "c": 9.7, "beta": 102}, "sites": [["La", "4i", 0.0409, 0, 0.3274], ["La", "4i", 0.2688, 0, 0.6927], ["La", "4i", 0.3736, 0, 0.0794], ["Cu", "4i", 0.1038, 0, 0.058], ["Al", "4i", 0.3934, 0, 0.4208]], "relaxed_in": "r²SCAN", "starting_structure": "a calculated one from the Alexandria database"}, "values": {"plasma_frequency_eV": 2.39, "rms_fermi_velocity_1e5_m_per_s": 2.69, "resistivity_times_mean_free_path_1e-16_ohm_m2": 25.1, "lowest_plasma_frequency_eV": 2.2, "highest_plasma_frequency_eV": 2.59, "resistivity_times_mean_free_path_along_best_axis_1e-16_ohm_m2": 21.8, "resistivity_times_mean_free_path_along_worst_axis_1e-16_ohm_m2": 30.2}, "ground_state": {"method": "r²SCAN", "program": "dft", "energy_above_hull_meV_per_atom": 34, "magnetic_order": "none"}, "notes_on_the_results": {"notes": ["The plasma frequency is 2.59 eV at 15° from the normal to the bc plane, 2.35 along b and 2.20 at 15° from c, with a root mean square of 2.39. On their own k-mesh, these sums have 0.85 states per eV and atom at the Fermi level.", "The resistivity times λ is 21.8 × 10⁻¹⁶ Ω m² at 10° from the normal to the bc plane, 24.6 along b and 30.2 at 10° from c, with a harmonic mean of 25.1."]}, "run_times": {"this_property": ["r²SCAN single point with band energies, 13 runs (10 atoms, 180 k-points): from 17 s (bands at 69 k-points) to 61 s (bands at 1,244 k-points) on 16 vCPUs (AMD EPYC), summing to 7.9 min.", "BoltzTraP2, band interpolation and Boltzmann transport, 4 runs (10 atoms): from 2 s (8 bands, 69 irreducible k-points) to 10 s (9 bands, 1,543 irreducible k-points) on 4 vCPUs (AMD EPYC), summing to 18 s.", "BoltzTraP2, band interpolation and Boltzmann transport (10 atoms, 9 bands, 4,979 irreducible k-points): 64 s on 32 vCPUs (AMD EPYC).", "Together these used 2.7 vCPU-hours."]}}